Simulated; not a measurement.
{"formula": "Rh8AuB5", "space_group": "C2/m", "property": "relaxed structure and formation energy", "method": {"name": "r²SCAN", "program": "dft", "known_error": "On alloys and other crystals with few anions or none in our tests, it missed measured formation enthalpies by 0.05 eV per atom and volumes by 1.5% on average. Its competing phases and elements may have used any of our builds. Put on one zero, their energies agreed within 0.13 meV per atom in nine of ten, but about one magnetic run in fifty ended in another state."}, "notes": ["A learned potential took the relaxation's first steps, and DFT finished it. No distortion of lower symmetry was looked for, except any that an order of spins or orbitals brings, so the crystal may be unstable against one.", "The values with spin–orbit coupling rest on a further run, with no atom moved. All the others leave it out.", "The hull is built from a list of measured and predicted phases of these elements, in the same method. Most of those were relaxed by a learned potential and then loosely by DFT, which in a few left the potential's cell as it was.", "In our tests the cohesive energies of 22 transition metals missed by 0.4 eV per atom on average, and a compound carries its elements' errors in proportion.", "The states at the Fermi level are averaged over about 0.1 eV.", "A label such as Rh1 counts that element's sites, in the structure's order.", "The formation energy is relative to fcc Rh, fcc Au and α-rhombohedral B.", "Our list of phases has no other structure of this formula, so none was compared."], "values": {"formation_energy_eV_per_atom": -0.275, "energy_above_hull_meV_per_atom": 62, "cohesive_energy_eV_per_atom": 5.84, "band_gap_eV": 0.0, "states_at_fermi_level_per_eV_per_atom": 0.45, "unenhanced_sommerfeld_coefficient_mJ_per_K2_per_mol_of_atoms": 1.05, "density_g_per_cm3": 10.76, "volume_Å3_per_atom": 11.85, "magnetic_order": "none", "formation_energy_with_spin_orbit_eV_per_atom": -0.273, "band_gap_with_spin_orbit_eV": 0.0, "states_at_fermi_level_with_spin_orbit_per_eV_per_atom": 0.45, "dimensions_of_bonding": 3, "is_polar": false, "nearest_neighbours_Å": {"Rh–B": 2.04, "Rh–Au": 2.81}, "neighbours": {"Rh1": "4 B (2 at 2.10, 1 at 2.11 and 1 at 2.15 Å), 7 Rh at 2.79 to 3.03 Å and 1 Au at 2.81 Å", "Rh2": "5 B (1 at 2.11, 2 at 2.16 and 2 at 2.23 Å) and 12 Rh at 2.86 to 3.14 Å", "Rh3": "3 B (1 at 2.07 and 2 at 2.09 Å), 10 Rh at 2.78 to 3.14 Å and 2 Au at 2.86 Å", "Rh4": "3 B (2 at 2.04 and 1 at 2.18 Å), 6 Rh at 2.78 to 2.89 Å and 2 Au at 2.95 Å", "Au": "10 Rh (2 at 2.81, 4 at 2.86 and 4 at 2.95 Å) and 2 Au at 3.14 Å", "B1, B2 and B3": "6 Rh at 2.04 to 2.23 Å"}, "lowest_mixture_of_other_formulas": [{"formula": "Rh3B2", "space_group": "P6_3/mmc", "share_of_atoms": 0.714, "formation_energy_eV_per_atom": -0.376, "structure_is_from": "our own calculations"}, {"formula": "Rh2B", "space_group": "P2_1/m", "share_of_atoms": 0.214, "formation_energy_eV_per_atom": -0.316, "structure_is_from": "our own calculations"}, {"formula": "Au", "share_of_atoms": 0.071}], "energy_above_that_mixture_meV_per_atom": 62}, "structure": {"cell": {"a": 14.345, "b": 3.142, "c": 7.521, "beta": 101.93}, "sites": [["Rh", "4i", 0.0624, 0, 0.6693], ["Rh", "4i", 0.2685, 0, 0.3393], ["Rh", "4i", 0.3339, 0, 0.0052], ["Rh", "4i", 0.4015, 0, 0.6846], ["Au", "2a", 0, 0, 0], ["B", "2d", 0, 0.5, 0.5], ["B", "4i", 0.154, 0, 0.4767], ["B", "4i", 0.1999, 0, 0.8364]], "relaxed_in": "r²SCAN", "before_relaxation": {"source": "a calculated one from the Alexandria database", "space_group": "C2/m", "cell": {"a": 14.647, "b": 3.114, "c": 7.621, "beta": 102.07}, "sites": [["Rh", "4i", 0.0642, 0, 0.67], ["Rh", "4i", 0.2664, 0, 0.3377], ["Rh", "4i", 0.3341, 0, 0.0034], ["Rh", "4i", 0.4033, 0, 0.6827], ["Au", "2a", 0, 0, 0], ["B", "2d", 0, 0.5, 0.5], ["B", "4i", 0.1554, 0, 0.4812], ["B", "4i", 0.2002, 0, 0.8374]]}}, "notes_on_the_results": {"notes": ["No lower state came from starting with parallel or opposed spins."]}, "run_times": {"relaxation_and_ground_state": ["The learned potential PET-MAD, first guess at the structure, which DFT may not use (14 atoms): 11 s on 4 vCPUs (AMD EPYC).", "r²SCAN single point, 2 runs (14 atoms): 11 s (192 k-points, light settings) and 25 s (60 k-points, spin-polarised) on 4 vCPUs.", "r²SCAN single point, 12 runs (14 atoms): from 7 s to 18 s (both of those: 192 k-points, spin-polarised, light settings) on 16 vCPUs, summing to 2.5 min.", "r²SCAN relaxation, 2 runs (14 atoms, 5 steps): 13 s (240 k-points) and 19 s (648 k-points) on 16 vCPUs (AMD EPYC).", "r²SCAN single point with band energies (14 atoms, 360 k-points, bands at 377 k-points): 19 s on 16 vCPUs (AMD EPYC).", "r²SCAN single point with density of states (14 atoms, 120 k-points, 960-point k-mesh for the density of states): 15 s on 16 vCPUs (AMD EPYC).", "r²SCAN+SOC single point with density of states (14 atoms, 120 k-points, 960-point k-mesh for the density of states): 54 s on 16 vCPUs (AMD EPYC).", "Together these used 75 vCPU-minutes."]}}